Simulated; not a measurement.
{"formula": "Ba5Ru2O9Br2", "space_group": "P6_3/mmc", "property": "electronic permittivity and Born charges", "method": {"name": "HSE06 perturbation theory, with the ions held, on the structure from r²SCAN, in its magnetic order and averaged over that order's domains", "program": "dft", "known_error": "In our tests of HSE06 on 15 magnetic insulators, beside four in which it gave no value or didn't finish, the electronic permittivity was typically 6% from the measured one, and no crystal's mean error was much over 10%, except in two compounds of Eu, whose values were 20 and 51% too high, but no tested crystal had a moment on a 4d or 5d metal."}, "notes": ["The indices and the reflectance, at normal incidence, hold well below the gap and above the vibrations, and the polarisability is by Clausius and Mossotti's relation. A single permittivity is a mean over directions, and the single index and the reflectance follow from the mean electronic permittivity. The principal indices are listed lowest first, and the birefringence is their spread.", "Tensors have x along a and y in the plane of a and b, and a Born tensor is that of the atom at its site's listed position, with a row for each direction of the field. An element's sites are numbered in the structure's order.", "The structure's stability wasn't tested in HSE06.", "The remaining notes are on the crystal's structure and ground state.", "r²SCAN can choose the wrong magnetic order, or give one to a crystal that really has none."], "caution": "The crystal's structure or ground state is in some doubt; see the notes after the results.", "structure": {"cell": {"a": 5.847, "c": 25.781}, "sites": [["Ba", "2c", "1/3", "2/3", 0.25], ["Ba", "4f", "1/3", "2/3", 0.0873], ["Ba", "4f", "1/3", "2/3", 0.6735], ["Ru", "4e", 0, 0, 0.1955], ["O", "6h", 0.8493, 0.6986, 0.25], ["O", "12k", 0.1598, 0.3196, 0.1588], ["Br", "4f", "1/3", "2/3", 0.546]], "relaxed_in": "r²SCAN", "starting_structure": "a calculated one from the Materials Project"}, "values": {"electronic_permittivity": 3.71, "refractive_index": 1.93, "principal_refractive_indices": [1.885, 1.948, 1.948], "birefringence": 0.062, "reflectance_below_the_gap": 0.1, "electronic_polarisability_Å3_per_formula_unit": 43.3, "electronic_permittivity_tensor": [[3.79, 0, 0], [0, 3.79, 0], [0, 0, 3.55]], "born_charges_e": [{"site": "Ba1", "mean": 2.5, "tensor": [[3.1, 0, 0], [0, 3.1, 0], [0, 0, 1.3]]}, {"site": "Ba2", "mean": 3.2, "tensor": [[2.89, 0, 0], [0, 2.89, 0], [0, 0, 3.81]]}, {"site": "Ba3", "mean": 2.65, "tensor": [[2.99, 0, 0], [0, 2.99, 0], [0, 0, 1.97]]}, {"site": "Ru", "mean": 4.31, "tensor": [[4.63, 0, 0], [0, 4.63, 0], [0, 0, 3.65]]}, {"site": "O1", "mean": -2.12, "tensor": [[-1.42, 0, 0], [0, -2.95, 0], [0, 0, -1.98]]}, {"site": "O2", "mean": -2.3, "tensor": [[-1.54, 0, 0], [0, -3.6, 1.56], [0, 1.02, -1.75]]}, {"site": "Br", "mean": -1.35, "tensor": [[-1.08, 0, 0], [0, -1.08, 0], [0, 0, -1.88]]}]}, "ground_state": {"method": "r²SCAN", "program": "dft", "energy_above_hull_meV_per_atom": 0, "magnetic_order": "antiferromagnetic"}, "notes_on_the_results": {"notes": ["The remaining notes are on the crystal's structure and ground state.", "Without a U, the gap in r²SCAN of a compound with moments on an open d shell can be several times too narrow.", "The ground state leaves out spin–orbit coupling, which is strong on Ru, and can change or remove the moments, and with them the order and any gap."]}, "run_times": {"this_property": ["HSE06 single point (72 atoms, 6 k-points, spin-polarised): 6.3 min on 16 vCPUs (Intel Xeon).", "HSE06 DFPT permittivity and Born charges with their ground state (72 atoms, 6 k-points, further k-points of its own for the field's response, spin-polarised): 49 min on 32 vCPUs (Intel Xeon).", "Together these used 28 vCPU-hours."]}}